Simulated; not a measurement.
{"formula": "C8H8F6N2O4S2", "space_group": "Cc", "property": "electric field gradients and quadrupole couplings", "method": {"name": "r²SCAN+rVV10", "program": "dft", "known_error": "In our tests on 74 crystals, 83 quadrupole couplings of various elements lay typically 10% from the measured ones, and within 25% four times in five, though small ones can be far off."}, "notes": ["The gradients are for atoms at rest. Vzz is the tensor's principal value of largest size. A coupling is the size of eQVzz/h, for the isotope's tabulated quadrupole moment Q (Stone, IAEA, INDC(NDS)-0833, 2021). A site's number counts its element's sites in the structure's order.", "Our tests had no ²H, and no ¹⁴N in a molecule. Where water or a CH₃, NH₃ or NH₄ group turns, a measured coupling is an average, and can be far smaller.", "The remaining notes are on the crystal's structure and ground state.", "In a crystal of molecules, the gap in r²SCAN+rVV10 was typically 35 to 45% narrower than by G₀W₀ in our tests."], "structure": {"cell": {"a": 14.478, "b": 10.241, "c": 9.815, "beta": 117.72}, "sites": [["C", "4a", 0, 0.0064, 0], ["C", "4a", 0.0626, 0.1532, 0.1848], ["C", "4a", 0.0887, 0.1957, 0.6416], ["C", "4a", 0.1058, 0.036, 0.2468], ["C", "4a", 0.2007, 0.2285, 0.7437], ["C", "4a", 0.2048, 0.4533, 0.917], ["C", "4a", 0.3591, 0.0678, 0.7289], ["C", "4a", 0.4349, 0.2688, 0.4195], ["H", "4a", 0.0395, 0.2421, 0.6841], ["H", "4a", 0.0629, 0.2297, 0.5243], ["H", "4a", 0.0744, 0.2486, 0.2358], ["H", "4a", 0.1623, 0.0099, 0.3617], ["H", "4a", 0.3681, 0.2415, 0.436], ["H", "4a", 0.4079, 0.3078, 0.3041], ["H", "4a", 0.4552, 0.4596, 0.8902], ["H", "4a", 0.4844, 0.1843, 0.4348], ["O", "4a", 0.1652, 0.2208, 0.9748], ["O", "4a", 0.2277, 0.2121, 0.5068], ["O", "4a", 0.3475, 0.2718, 0.0229], ["O", "4a", 0.3694, 0.3191, 0.7382], ["N", "4a", 0.0659, 0.0539, 0.6294], ["N", "4a", 0.4966, 0.3678, 0.5314], ["S", "4a", 0.2363, 0.2764, 0.9253], ["S", "4a", 0.2859, 0.2251, 0.6721], ["F", "4a", 0.1076, 0.4759, 0.8057], ["F", "4a", 0.2103, 0.4897, 0.0511], ["F", "4a", 0.2703, 0.4743, 0.3886], ["F", "4a", 0.2947, 0.0329, 0.2021], ["F", "4a", 0.4294, 0.0674, 0.8774], ["F", "4a", 0.409, 0.0523, 0.6443]], "relaxed_in": "r²SCAN+rVV10", "starting_structure": "a measured one from the Crystallography Open Database"}, "values": {"sites": {"C1": {"Vzz_1e21_V_per_m2": -2.05, "asymmetry": 0.22}, "C2": {"Vzz_1e21_V_per_m2": -2.45, "asymmetry": 0.48}, "C3": {"Vzz_1e21_V_per_m2": 3.84, "asymmetry": 0.56}, "C4": {"Vzz_1e21_V_per_m2": -2.55, "asymmetry": 0.48}, "C5": {"Vzz_1e21_V_per_m2": -4.86, "asymmetry": 0.33}, "C6": {"Vzz_1e21_V_per_m2": -3.8, "asymmetry": 0.03}, "C7": {"Vzz_1e21_V_per_m2": -3.76, "asymmetry": 0.02}, "C8": {"Vzz_1e21_V_per_m2": 4.12, "asymmetry": 0.05}, "H1": {"Vzz_1e21_V_per_m2": 2.69, "asymmetry": 0.08, "isotope": "2H", "quadrupole_coupling_size_MHz": 0.186, "highest_NQR_line_MHz": 0.143}, "H2": {"Vzz_1e21_V_per_m2": 2.7, "asymmetry": 0.1, "isotope": "2H", "quadrupole_coupling_size_MHz": 0.186, "highest_NQR_line_MHz": 0.144}, "H3": {"Vzz_1e21_V_per_m2": 2.98, "asymmetry": 0.09, "isotope": "2H", "quadrupole_coupling_size_MHz": 0.206, "highest_NQR_line_MHz": 0.159}, "H4": {"Vzz_1e21_V_per_m2": 2.97, "asymmetry": 0.08, "isotope": "2H", "quadrupole_coupling_size_MHz": 0.206, "highest_NQR_line_MHz": 0.158}, "H5": {"Vzz_1e21_V_per_m2": 2.68, "asymmetry": 0.08, "isotope": "2H", "quadrupole_coupling_size_MHz": 0.185, "highest_NQR_line_MHz": 0.143}, "H6": {"Vzz_1e21_V_per_m2": 2.72, "asymmetry": 0.09, "isotope": "2H", "quadrupole_coupling_size_MHz": 0.188, "highest_NQR_line_MHz": 0.145}, "H7": {"Vzz_1e21_V_per_m2": 2.71, "asymmetry": 0.12, "isotope": "2H", "quadrupole_coupling_size_MHz": 0.187, "highest_NQR_line_MHz": 0.146}, "H8": {"Vzz_1e21_V_per_m2": 2.78, "asymmetry": 0.09, "isotope": "2H", "quadrupole_coupling_size_MHz": 0.192, "highest_NQR_line_MHz": 0.148}, "O1": {"Vzz_1e21_V_per_m2": 11.4, "asymmetry": 0.23, "isotope": "17O", "quadrupole_coupling_size_MHz": 7.05, "highest_NQR_line_MHz": 2.09}, "O2": {"Vzz_1e21_V_per_m2": 11.6, "asymmetry": 0.21, "isotope": "17O", "quadrupole_coupling_size_MHz": 7.17, "highest_NQR_line_MHz": 2.13}, "O3": {"Vzz_1e21_V_per_m2": 11.6, "asymmetry": 0.14, "isotope": "17O", "quadrupole_coupling_size_MHz": 7.21, "highest_NQR_line_MHz": 2.15}, "O4": {"Vzz_1e21_V_per_m2": 11.7, "asymmetry": 0.18, "isotope": "17O", "quadrupole_coupling_size_MHz": 7.26, "highest_NQR_line_MHz": 2.16}, "N1": {"Vzz_1e21_V_per_m2": -4.21, "asymmetry": 0.01, "Vzz_axis": "at 88° to its shortest bond (to C)", "isotope": "14N", "quadrupole_coupling_size_MHz": 2.08, "highest_NQR_line_MHz": 1.57}, "N2": {"Vzz_1e21_V_per_m2": -4.31, "asymmetry": 0.03, "Vzz_axis": "at 90° to its shortest bond (to C)", "isotope": "14N", "quadrupole_coupling_size_MHz": 2.13, "highest_NQR_line_MHz": 1.61}, "S1": {"Vzz_1e21_V_per_m2": 2.64, "asymmetry": 0.45, "isotope": "33S", "quadrupole_coupling_size_MHz": 4.44, "highest_NQR_line_MHz": 2.29}, "S2": {"Vzz_1e21_V_per_m2": 2.44, "asymmetry": 0.75, "isotope": "33S", "quadrupole_coupling_size_MHz": 4.09, "highest_NQR_line_MHz": 2.23}, "F1": {"Vzz_1e21_V_per_m2": 27.0, "asymmetry": 0.03}, "F2": {"Vzz_1e21_V_per_m2": 27.4, "asymmetry": 0.03}, "F3": {"Vzz_1e21_V_per_m2": 27.4, "asymmetry": 0.01}, "F4": {"Vzz_1e21_V_per_m2": 27.0, "asymmetry": 0.03}, "F5": {"Vzz_1e21_V_per_m2": 27.3, "asymmetry": 0.01}, "F6": {"Vzz_1e21_V_per_m2": 27.2, "asymmetry": 0.03}}}, "ground_state": {"method": "r²SCAN+rVV10", "program": "dft", "energy_above_hull_meV_per_atom": 326, "magnetic_order": "none"}, "notes_on_the_results": {"notes": ["By Löwdin's projections, N1's p orbital along the axis of Vzz holds 1.43 electrons, and the two across it 1.20 each on average; N2's p orbital along the axis of Vzz holds 1.42 electrons, and the two across it 1.20 each on average. These counts move charge from anions to cations, so they compare only between sites with like neighbours, and to about 0.03 electron. In our tests such counts followed large changes of a gradient, but not always those of about 10%.", "The remaining notes are on the crystal's structure and ground state.", "Its volume ends 5% smaller than in the measured structure from which it began. The calculation leaves out thermal and zero-point expansion."]}, "run_times": {"this_property": ["r²SCAN+rVV10 single point with electric field gradients (60 atoms, 60 k-points): 38 s on 16 vCPUs (Intel Xeon).", "r²SCAN+rVV10 single point (60 atoms, 60 k-points): 77 s on 16 vCPUs (Intel Xeon).", "Together these used 31 vCPU-minutes."]}}